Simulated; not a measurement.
{"series": "AlN with 4 X on cation sites and 4 Hf on cation sites, in a cell of 48 formula units, stress-free", "what_changes": "the element X", "about": "These values are gathered from the members' own records, and the series may have further members that aren't given here. A pair of members is compared in the methods that have both. The methods disagree on it if two put it in opposite orders, each by more than any stated margin, and it's otherwise too close to tell if one is within that margin. Signs are counted likewise. A percentage is null where the mean size is within the margin. Agreement between methods doesn't show that they're right.", "quantities": [{"quantity": "the rock salt phase's energy over the wurtzite phase's, in meV per formula unit", "methods_and_checks": ["DFT, from structures that the learned potential PET-MAD proposed. Each semilocal functional has its own relaxations, and any other method is a single point on those of r²SCAN+rVV10. Rock salt's cations are always quasi-random. The nearest checks against measurements follow, for r²SCAN+rVV10. The dopant's share past which rock salt is lower than wurtzite, against where it first appears in films: 33% off on 4 values (mark 25%). This missed our marks. It's 49% against 35 to 40% in AlScN, 37% against 58% in ZnMgO, and 19% against 30% in AlCrN."], "members": [{"member": "Mg", "r²SCAN+rVV10": 212.2, "r²SCAN": 255.3, "PBEsol": 129.7, "LDA": 114.1, "HSE06": 209.5}, {"member": "Ca", "r²SCAN+rVV10": 272.4, "r²SCAN": 315.9, "PBEsol": 181.6, "LDA": 167.1, "HSE06": 274.0}, {"member": "Zn", "r²SCAN+rVV10": 285.4, "r²SCAN": 329.4, "PBEsol": 202.5, "LDA": 191.6, "HSE06": 283.2}, {"member": "Be", "r²SCAN+rVV10": 264.1, "r²SCAN": 303.7, "PBEsol": 178.0, "LDA": 165.7, "HSE06": 256.0}, {"member": "Sr", "r²SCAN+rVV10": 380.2, "r²SCAN": 419.2, "PBEsol": 284.6, "LDA": 278.0, "HSE06": 378.2}], "agreement": {"margin": 2.0, "all methods": {"on_each_member's_sign": {"agree": 5, "disagree": 0}, "on_each_pair's_order": {"agree": 9, "disagree": 0, "too_close_to_tell": 1}}, "r²SCAN against r²SCAN+rVV10": {"on_each_member's_sign": {"agree": 5, "disagree": 0}, "on_each_pair's_order": {"agree": 10, "disagree": 0}, "mean_difference": 41.8, "mean_absolute_difference_as_percent_of_the_mean_size": 14.8, "mean_absolute_difference_in_changes_between_members_as_percent_of_their_mean_size": 3.9}, "PBEsol against r²SCAN+rVV10": {"on_each_member's_sign": {"agree": 5, "disagree": 0}, "on_each_pair's_order": {"agree": 10, "disagree": 0}, "mean_difference": -87.6, "mean_absolute_difference_as_percent_of_the_mean_size": 31.0, "mean_absolute_difference_in_changes_between_members_as_percent_of_their_mean_size": 9.5}, "LDA against r²SCAN+rVV10": {"on_each_member's_sign": {"agree": 5, "disagree": 0}, "on_each_pair's_order": {"agree": 9, "disagree": 0, "too_close_to_tell": 1}, "mean_difference": -99.6, "mean_absolute_difference_as_percent_of_the_mean_size": 35.2, "mean_absolute_difference_in_changes_between_members_as_percent_of_their_mean_size": 7.6}, "HSE06 against r²SCAN+rVV10": {"on_each_member's_sign": {"agree": 5, "disagree": 0}, "on_each_pair's_order": {"agree": 10, "disagree": 0}, "mean_difference": -2.68, "mean_absolute_difference_as_percent_of_the_mean_size": 1.2, "mean_absolute_difference_in_changes_between_members_as_percent_of_their_mean_size": 5.6}}}, {"quantity": "the wurtzite phase's gap, in eV", "methods_and_checks": ["DFT, from structures that the learned potential PET-MAD proposed. Each semilocal functional has its own relaxations, and any other method is a single point on those of r²SCAN+rVV10. The gap counts a defect's level. The nearest checks against measurements follow. The HSE06 gap, against AlScN, AlBN, AlYN and ZnMgO films: 12% off on 13 values (mark 10%); the changes are 39% off; 7 of 8 go the right way. This missed our marks."], "members": [{"member": "Mg", "r²SCAN+rVV10": 3.16, "r²SCAN": 3.18, "PBEsol": 2.71, "LDA": 2.7, "HSE06": 3.95}, {"member": "Ca", "r²SCAN+rVV10": 2.89, "r²SCAN": 2.91, "PBEsol": 2.48, "LDA": 2.46, "HSE06": 3.71}, {"member": "Zn", "r²SCAN+rVV10": 2.91, "r²SCAN": 2.94, "PBEsol": 2.51, "LDA": 2.49, "HSE06": 3.74}, {"member": "Be", "r²SCAN+rVV10": 3.26, "r²SCAN": 3.29, "PBEsol": 2.8, "LDA": 2.79, "HSE06": 4.02}, {"member": "Sr", "r²SCAN+rVV10": 2.74, "r²SCAN": 2.76, "PBEsol": 2.34, "LDA": 2.32, "HSE06": 3.54}], "agreement": {"margin": 0.03, "all methods": {"on_each_member's_sign": {"agree": 5, "disagree": 0}, "on_each_pair's_order": {"agree": 9, "disagree": 0, "too_close_to_tell": 1}}, "r²SCAN against r²SCAN+rVV10": {"on_each_member's_sign": {"agree": 5, "disagree": 0}, "on_each_pair's_order": {"agree": 9, "disagree": 0, "too_close_to_tell": 1}, "mean_difference": 0.024, "mean_absolute_difference_as_percent_of_the_mean_size": 0.8, "mean_absolute_difference_in_changes_between_members_as_percent_of_their_mean_size": 2.3}, "PBEsol against r²SCAN+rVV10": {"on_each_member's_sign": {"agree": 5, "disagree": 0}, "on_each_pair's_order": {"agree": 9, "disagree": 0, "too_close_to_tell": 1}, "mean_difference": -0.424, "mean_absolute_difference_as_percent_of_the_mean_size": 14.2, "mean_absolute_difference_in_changes_between_members_as_percent_of_their_mean_size": 13.0}, "LDA against r²SCAN+rVV10": {"on_each_member's_sign": {"agree": 5, "disagree": 0}, "on_each_pair's_order": {"agree": 9, "disagree": 0, "too_close_to_tell": 1}, "mean_difference": -0.44, "mean_absolute_difference_as_percent_of_the_mean_size": 14.7, "mean_absolute_difference_in_changes_between_members_as_percent_of_their_mean_size": 10.7}, "HSE06 against r²SCAN+rVV10": {"on_each_member's_sign": {"agree": 5, "disagree": 0}, "on_each_pair's_order": {"agree": 9, "disagree": 0, "too_close_to_tell": 1}, "mean_difference": 0.8, "mean_absolute_difference_as_percent_of_the_mean_size": 26.7, "mean_absolute_difference_in_changes_between_members_as_percent_of_their_mean_size": 13.0}}}, {"quantity": "the barrier to uniform reversal by the layered hexagonal structure, in meV per formula unit", "methods_and_checks": ["DFT, from structures that the learned potential PET-MAD proposed. Each semilocal functional has its own relaxations, and any other method is a single point on those of r²SCAN+rVV10. A barrier is its top over the starting state, so it leaves out the larger climb from any lower structure on the way. Barriers have no measured values. The nearest checks against measurements follow, for r²SCAN+rVV10. The steepest slope of a uniform reversal's energy against its polarisation, in stress-free cells, against alloy films' coercive fields: 4.0 times as large on 9 values (mark 50%). This missed our marks. In clamped AlScN it's 6 times. Films switch by nuclei and moving walls. That slope's relative changes, against those of coercive fields: the changes are 39% off; 12 of 14 go the right way. This met our marks."], "members": [{"member": "Mg", "r²SCAN+rVV10": 150.0, "r²SCAN": 158.9, "PBEsol": 121.7, "LDA": 118.9, "HSE06": 148.0}, {"member": "Ca", "r²SCAN+rVV10": 191.1, "r²SCAN": 201.1, "PBEsol": 151.7, "LDA": 148.0, "HSE06": 189.0}, {"member": "Zn", "r²SCAN+rVV10": 186.2, "r²SCAN": 196.1, "PBEsol": 154.7, "LDA": 153.4, "HSE06": 183.7}, {"member": "Be", "r²SCAN+rVV10": 175.4, "r²SCAN": 184.1, "PBEsol": 143.2, "LDA": 141.1, "HSE06": 172.4}, {"member": "Sr", "r²SCAN+rVV10": 262.5, "r²SCAN": 271.0, "PBEsol": 216.9, "LDA": 217.2, "HSE06": 256.1}], "agreement": {"margin": 2.0, "all methods": {"on_each_member's_sign": {"agree": 5, "disagree": 0}, "on_each_pair's_order": {"agree": 9, "disagree": 1}}, "r²SCAN against r²SCAN+rVV10": {"on_each_member's_sign": {"agree": 5, "disagree": 0}, "on_each_pair's_order": {"agree": 10, "disagree": 0}, "mean_difference": 9.2, "mean_absolute_difference_as_percent_of_the_mean_size": 4.8, "mean_absolute_difference_in_changes_between_members_as_percent_of_their_mean_size": 1.7}, "PBEsol against r²SCAN+rVV10": {"on_each_member's_sign": {"agree": 5, "disagree": 0}, "on_each_pair's_order": {"agree": 9, "disagree": 1}, "mean_difference": -35.4, "mean_absolute_difference_as_percent_of_the_mean_size": 18.3, "mean_absolute_difference_in_changes_between_members_as_percent_of_their_mean_size": 17.7}, "LDA against r²SCAN+rVV10": {"on_each_member's_sign": {"agree": 5, "disagree": 0}, "on_each_pair's_order": {"agree": 9, "disagree": 1}, "mean_difference": -37.3, "mean_absolute_difference_as_percent_of_the_mean_size": 19.3, "mean_absolute_difference_in_changes_between_members_as_percent_of_their_mean_size": 16.1}, "HSE06 against r²SCAN+rVV10": {"on_each_member's_sign": {"agree": 5, "disagree": 0}, "on_each_pair's_order": {"agree": 10, "disagree": 0}, "mean_difference": -3.2, "mean_absolute_difference_as_percent_of_the_mean_size": 1.7, "mean_absolute_difference_in_changes_between_members_as_percent_of_their_mean_size": 4.0}}}, {"quantity": "the barrier on the lowest free path found, in meV per formula unit", "methods_and_checks": ["DFT, from structures that the learned potential PET-MAD proposed. Each semilocal functional has its own relaxations, and any other method is a single point on those of r²SCAN+rVV10. A barrier is its top over the starting state, so it leaves out the larger climb from any lower structure on the way. On a free path the rows of atoms needn't reverse in step, so its barrier depends on the cell's size. The main method is r²SCAN+rVV10. The other methods have only the saddle that is highest in the main one. Barriers have no measured values. The nearest checks against measurements follow, for r²SCAN+rVV10. The steepest slope of a uniform reversal's energy against its polarisation, in stress-free cells, against alloy films' coercive fields: 4.0 times as large on 9 values (mark 50%). This missed our marks. In clamped AlScN it's 6 times. Films switch by nuclei and moving walls. That slope's relative changes, against those of coercive fields: the changes are 39% off; 12 of 14 go the right way. This met our marks."], "members": [{"member": "Mg", "r²SCAN+rVV10": 83.2, "r²SCAN": 80.2, "PBEsol": 81.0, "LDA": 83.8, "HSE06": 80.3}, {"member": "Ca", "r²SCAN+rVV10": 72.8, "r²SCAN": 69.9, "PBEsol": 69.7, "LDA": 72.4, "HSE06": 68.9}, {"member": "Zn", "r²SCAN+rVV10": 83.5, "r²SCAN": 80.4, "PBEsol": 80.7, "LDA": 83.7, "HSE06": 79.6}, {"member": "Be", "r²SCAN+rVV10": 74.3, "r²SCAN": 69.8, "PBEsol": 74.3, "LDA": 77.6, "HSE06": 69.4}, {"member": "Sr", "r²SCAN+rVV10": 75.4, "r²SCAN": 71.5, "PBEsol": 75.5, "LDA": 78.4, "HSE06": 71.8}], "agreement": {"margin": 2.0, "all methods": {"on_each_member's_sign": {"agree": 5, "disagree": 0}, "on_each_pair's_order": {"agree": 6, "disagree": 0, "too_close_to_tell": 4}}, "r²SCAN against r²SCAN+rVV10": {"on_each_member's_sign": {"agree": 5, "disagree": 0}, "on_each_pair's_order": {"agree": 6, "disagree": 0, "too_close_to_tell": 4}, "mean_difference": -3.48, "mean_absolute_difference_as_percent_of_the_mean_size": 4.5, "mean_absolute_difference_in_changes_between_members_as_percent_of_their_mean_size": 13.5}, "PBEsol against r²SCAN+rVV10": {"on_each_member's_sign": {"agree": 5, "disagree": 0}, "on_each_pair's_order": {"agree": 7, "disagree": 0, "too_close_to_tell": 3}, "mean_difference": -1.6, "mean_absolute_difference_as_percent_of_the_mean_size": 2.1, "mean_absolute_difference_in_changes_between_members_as_percent_of_their_mean_size": 30.4}, "LDA against r²SCAN+rVV10": {"on_each_member's_sign": {"agree": 5, "disagree": 0}, "on_each_pair's_order": {"agree": 7, "disagree": 0, "too_close_to_tell": 3}, "mean_difference": 1.34, "mean_absolute_difference_as_percent_of_the_mean_size": 1.9, "mean_absolute_difference_in_changes_between_members_as_percent_of_their_mean_size": 33.7}, "HSE06 against r²SCAN+rVV10": {"on_each_member's_sign": {"agree": 5, "disagree": 0}, "on_each_pair's_order": {"agree": 7, "disagree": 0, "too_close_to_tell": 3}, "mean_difference": -3.84, "mean_absolute_difference_as_percent_of_the_mean_size": 4.9, "mean_absolute_difference_in_changes_between_members_as_percent_of_their_mean_size": 14.2}}}, {"quantity": "the polarisation that reverses by the layered hexagonal structure, in μC/cm²", "methods_and_checks": ["DFT, from structures that the learned potential PET-MAD proposed. Each semilocal functional has its own relaxations, and any other method is a single point on those of r²SCAN+rVV10. The nearest checks against measurements follow, for r²SCAN+rVV10. The polarisation, against the remanent one of AlScN, AlBN, AlYN, AlGdN, GaScN and ZnMgO films: 7% off on 15 values (mark 10%); the changes are 37% off; 6 of 6 go the right way. This met our marks."], "members": [{"member": "Mg", "r²SCAN+rVV10": 124.1, "r²SCAN": 124.1, "PBEsol": 122.9, "LDA": 124.6}, {"member": "Ca", "r²SCAN+rVV10": 122.4, "r²SCAN": 122.3, "PBEsol": 121.3, "LDA": 122.9}, {"member": "Zn", "r²SCAN+rVV10": 125.5, "r²SCAN": 125.4, "PBEsol": 124.4, "LDA": 126.3}, {"member": "Be", "r²SCAN+rVV10": 126.8, "r²SCAN": 126.7, "PBEsol": 125.7, "LDA": 127.6}, {"member": "Sr", "r²SCAN+rVV10": 123.4, "r²SCAN": 123.2, "PBEsol": 122.4, "LDA": 124.3}], "agreement": {"margin": 0.3, "all methods": {"on_each_member's_sign": {"agree": 5, "disagree": 0}, "on_each_pair's_order": {"agree": 9, "disagree": 0, "too_close_to_tell": 1}}, "r²SCAN against r²SCAN+rVV10": {"on_each_member's_sign": {"agree": 5, "disagree": 0}, "on_each_pair's_order": {"agree": 10, "disagree": 0}, "mean_difference": -0.1, "mean_absolute_difference_as_percent_of_the_mean_size": 0.1, "mean_absolute_difference_in_changes_between_members_as_percent_of_their_mean_size": 3.7}, "PBEsol against r²SCAN+rVV10": {"on_each_member's_sign": {"agree": 5, "disagree": 0}, "on_each_pair's_order": {"agree": 10, "disagree": 0}, "mean_difference": -1.1, "mean_absolute_difference_as_percent_of_the_mean_size": 0.9, "mean_absolute_difference_in_changes_between_members_as_percent_of_their_mean_size": 3.7}, "LDA against r²SCAN+rVV10": {"on_each_member's_sign": {"agree": 5, "disagree": 0}, "on_each_pair's_order": {"agree": 9, "disagree": 0, "too_close_to_tell": 1}, "mean_difference": 0.7, "mean_absolute_difference_as_percent_of_the_mean_size": 0.6, "mean_absolute_difference_in_changes_between_members_as_percent_of_their_mean_size": 10.1}}}]}